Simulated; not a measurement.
{"formula": "TiNbC", "space_group": "P3m1", "property": "orbital make-up of the electronic states", "method": {"name": "r²SCAN, with Löwdin's projections of the states", "program": "our DFT code", "known_error": "In our tests on 61 crystals, our DFT code and VASP agreed within 0.05 eV on a centre and 1 point on a share nine times in ten, but another choice of orbitals often changes a share by 10 to 60% of itself, and typically moves a centre by 0.1 eV, or by 0.3 for an early metal's d and 0.7 for a metal's p."}, "notes": ["Our DFT code projects the states on free atoms' orbitals, made orthogonal by Löwdin's method, and our own script averages over energy, so counts and shares are approximate.", "A shell's centre is the mean energy of the middle 80% of its filled states, over all its element's atoms, and its marks are the means around their 10% and 90% points. Its count includes its share of the bonds, so a formally empty shell has one too.", "Energies are from the Fermi level, and states are counted down to −17 eV. A shell may have gaps between its marks, so its centre is a mean and needn't be a level. Weight in a distant band can pull a mark far out, and the centre too.", "Densities of states are of both spins, and are converged to about 5%, except beside narrow peaks and in dips. Those at the Fermi level are averaged over about 0.1 eV, so beside a steep edge they take in its tail.", "The rest of the states lies in shells that aren't named, such as most elements' outer s, or in no orbital, as between the atoms. Most metals' empty p shells aren't projected on, so their neighbours' counts and shares take in part of that weight."], "caution": "The crystal's structure or ground state is in some doubt; see the notes after the results.", "values": {"filled_shells": {"Ti 3d": {"electrons_per_atom": 2.8, "centre_eV": -2.07, "lower_mark_eV": -5.8, "upper_mark_eV": -0.4}, "Nb 4d": {"electrons_per_atom": 4.1, "centre_eV": -2.48, "lower_mark_eV": null, "upper_mark_eV": -0.5}, "C 2p": {"electrons_per_atom": 3.3, "centre_eV": -3.84, "lower_mark_eV": -5.2, "upper_mark_eV": -2.1}}, "states_at_the_fermi_level_per_eV_per_atom": 0.56, "mean_states_per_eV_per_atom_in_ranges_from_the_fermi_level": {"−1.5 to 0 eV": 0.8, "−0.3 to 0 eV": 0.56, "0 to 0.3 eV": 0.64, "0 to 1.5 eV": 0.51}, "shares_at_the_fermi_level_percent": {"Ti 3d": 48, "Nb 4d": 39, "C 2p": 4, "the rest": 9}, "states_at_the_fermi_level_per_eV_per_atom_of_its_element": {"Ti 3d": 0.8, "Nb 4d": 0.65, "C 2p": 0.071}}, "structure": {"cell": {"a": 3.086, "c": 4.945}, "sites": [["Ti", "1a", 0, 0, 0], ["Nb", "1b", "1/3", "2/3", 0.4928], ["C", "1c", "2/3", "1/3", 0.2359]], "relaxed_in": "r²SCAN", "starting_structure": "a calculated one from the Alexandria database"}, "ground_state": {"method": "r²SCAN", "program": "our DFT code", "energy_above_hull_meV_per_atom": 69, "magnetic_order": "ferromagnetic"}, "notes_on_the_results": {"notes": ["Part of Nb 4d lies far down, among the s bands, which pull its lower mark down to −6.8 eV, so that isn't given as a value.", "Within 1.5 eV of the Fermi level the density of states, per eV and atom and averaged over about 0.1 eV, is highest (1.06) at −1.10 eV. It stays above half of that from −1.98 to −0.12 eV. Within 1.5 eV of the Fermi level it is lowest (0.33) at +0.60 eV.", "The remaining notes are on the crystal's structure and ground state.", "DFT often gives a metal weak moments that the real one lacks, so this one's may not be real."]}, "run_times": {"this_property": ["Our DFT code, r²SCAN single point with density of states (3 atoms, 1,183 k-points, 7,488-point k-mesh for the density of states, spin-polarised): 49 s on 4 vCPUs (AMD EPYC)."]}}